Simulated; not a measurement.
{"formula": "HfCoNiZn", "space_group": "F-43m", "property": "altermagnetism and spin splitting", "method": {"name": "r²SCAN", "program": "dft", "known_error": "Its classing of a given order agreed with a second analysis for all 137 antiferromagnets in our tests, so it is as sure as the calculated order and structure."}, "notes": ["The values leave out spin–orbit coupling.", "The remaining notes are on the crystal's structure and ground state.", "r²SCAN can give a metal moments that are too large, or that the real one lacks, and can choose the wrong order."], "structure": {"cell": {"a": 6.018}, "sites": [["Hf", "4a", 0, 0, 0], ["Co", "4c", 0.25, 0.25, 0.25], ["Ni", "4d", 0.75, 0.75, 0.75], ["Zn", "4b", 0.5, 0.5, 0.5]], "relaxed_in": "r²SCAN", "starting_structure": "a calculated one from the Open Quantum Materials Database"}, "values": {"is_altermagnet": false, "largest_spin_moment_within_a_sphere_μB": 1.39}, "ground_state": {"method": "r²SCAN", "program": "dft", "energy_above_hull_meV_per_atom": 0, "magnetic_order": "antiferromagnetic"}, "notes_on_the_results": {"notes": ["In the calculated order, spins are opposed in 2/3 of the Co–Co pairs at 4.26 Å and in none at 6.02 Å. The real crystal's pattern can be another.", "It isn't an altermagnet, since a translation takes one spin's atoms to the other's, which makes the two spins' bands the same at every k-point. None of the orders that were searched is one."]}}